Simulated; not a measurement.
{"formula": "ZrSnF6", "space_group": "P2/c", "property": "orbital make-up of the electronic states", "method": {"name": "r²SCAN+rVV10, with Löwdin's projections of the states", "program": "our DFT code", "known_error": "In our tests on 61 crystals, our DFT code and VASP agreed within 0.05 eV on a centre and 1 point on a share nine times in ten, but another choice of orbitals often changes a share by 10 to 60% of itself, and typically moves a centre by 0.1 eV, or by 0.3 for an early metal's d and 0.7 for a metal's p."}, "notes": ["Our DFT code projects the states on free atoms' orbitals, made orthogonal by Löwdin's method, and our own script averages over energy, so counts and shares are approximate.", "A shell's centre is the mean energy of the middle 80% of its filled states, over all its element's atoms, and its marks are the means around their 10% and 90% points. Its count includes its share of the bonds, so a formally empty shell has one too.", "What a shell has below the lowest energy that is counted, as in the 2s bands of N, O and F, is left out, so its count can be short.", "Energies are from the valence-band top, and states are counted down to −12 eV, or −17 for Sn 5s. A shell may have gaps between its marks, so its centre is a mean and needn't be a level. Weight in a distant band can pull a mark far out, and the centre too.", "The shares of the highest filled and the lowest empty state are means over any states that are degenerate with them. Those within 0.3 eV can differ, since a flatter band nearby can outweigh that state.", "The rest of the states lies in shells that aren't named, such as most elements' outer s, or in no orbital, as between the atoms. Most metals' empty p shells aren't projected on, so their neighbours' counts and shares take in part of that weight.", "These states are calculated without spin–orbit coupling, which would split Sn 5p.", "The remaining notes are on the crystal's structure and ground state.", "The gap of a halide in r²SCAN+rVV10 is typically 25 to 35% too narrow, by our tests."], "caution": "The crystal's structure or ground state is in some doubt; see the notes after the results.", "structure": {"cell": {"a": 6.614, "b": 5.127, "c": 7.319, "beta": 120.01}, "sites": [["Zr", "2e", 0, 0.0201, 0.25], ["Sn", "2f", 0.5, 0.5294, 0.25], ["F", "4g", 0.1074, 0.1955, 0.0262], ["F", "4g", 0.2351, 0.3075, 0.4157], ["F", "4g", 0.3083, 0.1689, 0.8099]], "relaxed_in": "r²SCAN+rVV10", "starting_structure": "a measured one from the Crystallography Open Database"}, "values": {"filled_shells": {"Zr 4d": {"electrons_per_atom": 1.5, "centre_eV": -5.22, "lower_mark_eV": -6.1, "upper_mark_eV": -3.3}, "Sn 5s": {"electrons_per_atom": 1.8, "centre_eV": -2.69, "lower_mark_eV": -7.2, "upper_mark_eV": -0.2}, "Sn 5p": {"electrons_per_atom": 0.7, "centre_eV": -4.26, "lower_mark_eV": -6.0, "upper_mark_eV": -0.4}, "F 2p": {"electrons_per_atom": 5.6, "centre_eV": -4.01, "lower_mark_eV": -5.8, "upper_mark_eV": -2.7}}, "shares_within_0.3_eV_of_the_valence_band_top_percent": {"Sn 5s": 57, "F 2p": 32, "Sn 5p": 8, "Zr 4d": 2, "the rest": 2}, "shares_within_0.3_eV_of_the_conduction_band_bottom_percent": {"Zr 4d": 60, "Sn 5p": 25, "F 2p": 9, "the rest": 6}, "shares_of_the_highest_filled_state_percent": {"Sn 5s": 58, "F 2p": 33, "Sn 5p": 7, "the rest": 1}, "shares_of_the_lowest_empty_state_percent": {"Sn 5p": 54, "Zr 4d": 30, "F 2p": 6, "the rest": 10}}, "ground_state": {"method": "r²SCAN+rVV10", "program": "our DFT code", "energy_above_hull_meV_per_atom": 0, "magnetic_order": "none"}, "notes_on_the_results": {"notes": ["The remaining notes are on the crystal's structure and ground state.", "Only estimates put some other structures of this formula higher, so one may still be lower. They rest partly on a stored DFT result in our DFT code's r²SCAN, shifted by a fit to the scale of our DFT code's r²SCAN+rVV10, and partly on a structure that a learned potential relaxed, and DFT didn't."]}, "run_times": {"this_property": ["Our DFT code, r²SCAN+rVV10 single point with density of states (16 atoms, 100 k-points, 990-point k-mesh for the density of states): 28 s on 16 vCPUs (AMD EPYC)."]}}